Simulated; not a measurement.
{"formula": "Cs3Sb2Br9", "space_group": "P-3m1", "property": "an insulator's gap by self-consistent GW, the same whatever the starting functional", "method": {"name": "QSGW, starting from the crystal as relaxed in r²SCAN+rVV10", "program": "VASP 6.6.1; our DFT code", "as_run": ["QSGW, by VASP on top of our DFT code's G₀W₀, on the structure that r²SCAN+rVV10 relaxed in our DFT code, without spin–orbit coupling or phonons. Starting from HSE06, the levels and orbitals are iterated in both G and the screening."], "by_quantity": ["band gap, least direct gap: QSGW"], "in_general": "Quasiparticle self-consistent GW iterates the levels and orbitals until they reproduce themselves, so it doesn't depend on the starting functional. Its screening lacks the attraction between electrons and holes and is too weak, so its gaps were 0.55 eV wider than measured ones on average over 154 crystals (Großmann and colleagues, 2025). Spin–orbit coupling and phonons, which both narrow gaps, are left out. Our DFT code calculates the first step and VASP the further cycles. Our own scripts extrapolate the first step in plane waves and k-points, add the cycles' change, corrected for their coarse mesh, and interpolate onto denser bands."}, "notes": ["QSGW, by VASP on top of our DFT code's G₀W₀, on the structure that r²SCAN+rVV10 relaxed in our DFT code, without spin–orbit coupling or phonons. Starting from HSE06, the levels and orbitals are iterated in both G and the screening."], "values": {"band_gap_by_QSGW_in_eV": 3.77, "least_direct_gap_by_QSGW_in_eV": 3.77}, "structure": {"cell": {"a": 7.829, "c": 9.668}, "sites": [["Cs", "1a", 0, 0, 0], ["Cs", "2d", "1/3", "2/3", 0.3305], ["Sb", "2d", "1/3", "2/3", 0.8087], ["Br", "3e", 0.5, 0, 0], ["Br", "6i", 0.1676, 0.8324, 0.6602]], "relaxed_in": "r²SCAN+rVV10", "starting_structure": "a measured one from the Crystallography Open Database"}, "notes_on_the_results": {"notes": ["Band gap by QSGW: 3.77 eV, direct, at Γ. Other k-points, in another valley or along a flat band, lie so near an edge in energy that whether the gap is direct is too close to tell. Taken at face value, the conduction band is 0.02 eV higher at a point near k = (0, 0.23, 0.36) than at Γ. Here k is in the reciprocal axes of the conventional cell.", "Between the two edge states HSE06 gives a gap of 2.38 eV, one step of GW from it gives 3.36 and QSGW gives 3.77.", "Spin–orbit coupling narrows r²SCAN's gap by 0.13 eV, which isn't included."], "on_the_method": {"caveats": ["The numerical error is about ±0.16 eV, its largest part from the cycles' k-mesh."], "uncertainty_of_the_calculation": {"band gap": "0.16 eV"}}}, "run_times": {"this_calculation": ["Our DFT code, G₀W₀@HSE06 quasiparticle energies with their ground state (14 atoms, 6 k-points, 1,225 bands, 100 eV screening cutoff): 1.8 min on 4 vCPUs (AMD EPYC).", "Our DFT code, G₀W₀@HSE06 quasiparticle energies with their ground state (14 atoms, 9 k-points, 1,225 bands, 100 eV screening cutoff): 30 s on 16 vCPUs (AMD EPYC).", "Our DFT code, G₀W₀@r²SCAN quasiparticle energies with their ground state, 2 runs (14 atoms, 1 k-point): 15 s (1,225 bands, 100 eV screening cutoff) and 45 s (1,365 bands, 105 eV screening cutoff) on 4 vCPUs (AMD EPYC).", "Our DFT code, G₀W₀@r²SCAN quasiparticle energies with their ground state (14 atoms, 1 k-point, 2,581 bands, 165 eV screening cutoff): 25 s on 16 vCPUs (AMD EPYC).", "Our DFT code, G₀W₀@r²SCAN quasiparticle energies with their ground state (14 atoms, 1 k-point, 4,996 bands, 260 eV screening cutoff): 68 s on 60 vCPUs (AMD EPYC).", "Our DFT code, r²SCAN+rVV10 single point with band energies (14 atoms, 18 k-points, bands at 3 k-points): 6 s on 4 vCPUs (AMD EPYC).", "Our DFT code, r²SCAN single point, 2 runs (14 atoms): 11 s (100 k-points) and 16 s (18 k-points) on 4 vCPUs.", "Our DFT code, r²SCAN single point with band energies (14 atoms, 18 k-points, bands at 44 k-points): 7 s on 16 vCPUs (Intel Xeon).", "Our DFT code, r²SCAN single point with band energies, 3 runs (14 atoms, 18 k-points): from 6 s (bands at 1 k-point) to 29 s (bands at 16 k-points) on 4 vCPUs, summing to 43 s.", "Our DFT code, r²SCAN+SOC single point with band energies (14 atoms, 18 k-points, with a search for the band edges over many further k-points): 14 s on 16 vCPUs (AMD EPYC)."]}}